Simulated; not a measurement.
{"formula": "AgAu2Bi", "space_group": "P4/mmm", "property": "plasma frequency and Fermi velocity", "method": {"name": "r²SCAN", "program": "The DFT code and BoltzTraP2 26.3.1", "known_error": "In our tests on 28 metals, its plasma frequencies missed the measured ones by 13% in the median and were mostly too high, most of all in the magnets Fe and FeSn, at 1.7 and 2.6 times the measured."}, "notes": ["BoltzTraP2 interpolated the bands from 1456 irreducible k-points. The sums over the Fermi surface are at 300 K, without spin–orbit coupling. The plasma frequency is Drude's, unscreened. All electrons are taken to have one mean free path λ, which isn't calculated. Correlations that make electrons heavier are left out."], "values": {"plasma_frequency_eV": 6.3, "rms_fermi_velocity_1e5_m_per_s": 9.3, "resistivity_times_mean_free_path_1e-16_ohm_m2": 12.1, "lowest_plasma_frequency_eV": 5.83, "highest_plasma_frequency_eV": 6.52, "resistivity_times_mean_free_path_along_best_axis_1e-16_ohm_m2": 11.3, "resistivity_times_mean_free_path_along_worst_axis_1e-16_ohm_m2": 14.0}, "structure": {"cell": {"a": 3.638, "c": 6.213}, "sites": [["Ag", "1a", 0, 0, 0], ["Au", "2h", 0.5, 0.5, 0.226], ["Bi", "1b", 0, 0, 0.5]], "relaxed_in": "r²SCAN", "starting_structure": "a calculated one from the Alexandria database"}, "ground_state": {"method": "r²SCAN", "program": "dft", "energy_above_hull_meV_per_atom": 116, "magnetic_order": "none"}, "notes_on_the_results": {"notes": ["The plasma frequency is 6.52 eV in the ab plane and 5.83 along c, with a root mean square of 6.30. On their own k-mesh, these sums have 0.36 states per eV and atom at the Fermi level.", "The resistivity times λ is 11.3 × 10⁻¹⁶ Ω m² in the ab plane and 14.0 along c, with a harmonic mean of 12.1."]}, "run_times": {"this_property": ["r²SCAN single point with band energies, 6 runs (4 atoms, 512 k-points): from 5 s (bands at 90 k-points) to 12 s (bands at 320 k-points) on 4 vCPUs (AMD EPYC), summing to 52 s.", "r²SCAN single point with band energies (4 atoms, 512 k-points, bands at 1,456 k-points): 11 s on 16 vCPUs (AMD EPYC).", "BoltzTraP2, band interpolation and Boltzmann transport, 4 runs (4 atoms, 4 bands): from 9 s (90 irreducible k-points) to 18 s (1,456 irreducible k-points) on 4 vCPUs (Intel Xeon), summing to 45 s.", "Together these used 9.4 vCPU-minutes."]}}